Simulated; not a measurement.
{"formula": "Sc4Ag2ZnGa", "space_group": "R-3m", "property": "optical response and colour of a metal", "method": {"name": "r²SCAN", "program": "dft", "known_error": "In our tests on 21 metals, its reflectance near 633 nm missed the measured one by 4 percentage points in the median, but by 19 to 28 in copper, TiN and AuAl₂, and in an earlier test by 38 in VN."}, "notes": ["The spectrum is that of independent particles, without local fields or spin–orbit coupling. The free electrons' damping isn't calculated, but taken as 0.1 eV. The transitions between bands are smeared by 0.1 eV, and their lifetimes, which would smooth peaks and dips, are left out.", "A reflectance is a flat surface's at normal incidence, and the colour is that of its mirror reflection in daylight. They and ε are means over polarisations. The film is free-standing and has that mean ε, and the sunlight is AM1.5G. The sphere is far smaller than the wavelength, and a value for a range is a mean over photon energy.", "r²SCAN puts the filled d bands of Ag too high, so any transitions from them begin too low, in a true metal by some tenths of an eV.", "The lowest plasmon is taken as the first energy at which ε₁ rises through zero with an ε₂ under 2, or under 5 if that zero is sharp. The strongest peak of energy loss can lie far higher. Over 8 eV ε₁ often grazes zero, so the plasmon can be many eV wide, and another zero could have counted. Its energy hasn't been tested against measurement."], "values": {"unscreened_plasma_energy_of_free_electrons_eV": 4.04, "polarisation_of_plasmon_and_onset": "none, as they are those of the mean ε", "lowest_plasmon_eV": 12.7, "interband_onset_eV": null, "reflectance_percent": {"450 nm": 44, "550 nm": 43, "633 nm": 45, "650 nm": 45}, "permittivity_at_633_nm": {"ε1": 1.7, "ε2": 13}, "interband_ε2": {"0.5 eV": 26, "0.75 eV": 8.4, "1 eV": 9.7, "1.25 eV": 14, "1.5 eV": 13, "2 eV": 13, "3 eV": 8.7, "5 eV": 6.7}, "colour_CIELAB": {"L*": 72, "a*": 1, "b*": 0, "C*": 1}, "sunlight_absorbed_by_an_opaque_piece_percent": 49, "daylight_through_a_10_nm_film_percent": 35, "width_of_hyperbolic_range_eV": 0.0, "absorption_of_a_small_sphere_in_water_um2_per_um3": {"400 to 700 nm": 20, "700 to 1350 nm": 9.8}, "mean_interband_ε2_from_800_to_2500_nm": 12}, "structure": {"cell": {"a": 4.781, "c": 23.471}, "sites": [["Sc", "6c", 0, 0, 0.125], ["Sc", "6c", 0, 0, 0.3751], ["Ag", "6c", 0, 0, 0.2523], ["Zn", "3a", 0, 0, 0], ["Ga", "3b", 0, 0, 0.5]], "relaxed_in": "r²SCAN", "starting_structure": "a calculated one from the Alexandria database"}, "ground_state": {"method": "r²SCAN", "program": "dft", "energy_above_hull_meV_per_atom": 18, "magnetic_order": "none"}, "notes_on_the_results": {"notes": ["The free electrons' plasma energy is 4.04 eV (4.0 across c and 4.1 along c). The mean ε₁ first rises through zero at 1.47 eV, but with an ε₂ of 14 that is too damped to count as a plasmon. The lowest zero that is sharp, or has little loss, is the plasmon at 12.70 eV.", "Up to 8 eV, the mean ε₂ of the transitions between bands has local peaks of 14 at 1.3 eV, 10 at 4.1 eV and 11 at 5.6 eV. It is already over 1 at 0.3 eV, the lowest energy that is looked at, so no onset is given. A clear window, in which it stays under 1 just above the plasmon, is looked for only where the plasmon lies under 5 eV.", "Between 0.5 and 5 eV, a small sphere of it in water absorbs with its most prominent peak at 4.96 eV, where its cross-section for each volume is 60 μm² per μm³ and ε is −0.19 + 7.3i for the polarisation that absorbs most. The sphere's plasmon needs ε₁ near −3.5 and a small ε₂.", "From 4.62 eV to 4.82 eV, ε₁ is negative for one polarisation and positive for another, and that is the widest of several such stretches. But to count as hyperbolic it has to be larger in size than ε₂ in both, and no such range is 0.05 eV wide. Within that stretch it comes nearest at 4.76 eV, where ε is −0.16 + 7.9i across c and 0.30 + 8.5i along c."]}, "run_times": {"this_property": ["r²SCAN single point with independent-particle optics (8 atoms, 500 k-points, 121 bands, k·p interpolation between the k-points): 77 s on 4 vCPUs (AMD EPYC)."]}}